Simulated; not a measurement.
{"formula": "Ba5Ag", "space_group": "C2/m", "property": "magnetic moments under pressure", "method": {"name": "r²SCAN, from cells of slightly less and more volume with the shape and atoms relaxed, at 0 K", "program": "dft", "known_error": "In our tests of r²SCAN on three strongly magnetic metals, the net moment's fall with pressure was within 12% of the measured one in two of them, but three times too small in YFe₂, and in 29 crystals whose d ln m/d ln V was 1 or more, another meta-GGA found no magnetic order in half, and typically differed by a factor of two in the rest."}, "caution": "The crystal's structure or ground state is in some doubt; see the notes after the results.", "values": {"log_moment_slope_with_log_volume": 0.29, "hydrostatic_bulk_modulus_GPa": 10.6}, "structure": {"cell": {"a": 15.197, "b": 4.324, "c": 11.03, "beta": 113.65}, "sites": [["Ba", "2a", 0, 0, 0], ["Ba", "4i", 0.3282, 0, 0.2237], ["Ba", "4i", 0.3811, 0, 0.6179], ["Ag", "2c", 0, 0, 0.5]], "relaxed_in": "r²SCAN", "starting_structure": "a calculated one from the Alexandria database"}, "ground_state": {"method": "r²SCAN", "program": "dft", "energy_above_hull_meV_per_atom": 16, "magnetic_order": "antiferromagnetic"}, "notes_on_the_results": {"notes": ["With 2% less and more volume (steps of 0.02 in ln V), and the shape and atoms relaxed, in the same magnetic order, the pressure changes by +0.22 and −0.21 GPa, which is a bulk modulus of 10.6 GPa. Each 1% of volume changes a by 0.31%, b by 0.32% and c by 0.33%, and the angles too.", "The integral of the spin density's size, which is 0.51 μB per atom, changes by −0.63% when squeezed and by +0.51% when stretched, so d ln m/d ln V is 0.29.", "The remaining notes are on the crystal's structure and ground state.", "Only some starts reach its moments, and DFT often gives such a metal moments that the real one lacks, so this one's may not be real."]}, "run_times": {"this_property": ["r²SCAN relaxation in a fixed cell, 9 runs (6 atoms, 288 k-points, spin-polarised): from 51 s (1 step) to 3.9 min (3 steps) on 16 vCPUs, summing to 17 min."]}}